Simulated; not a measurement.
{"formula": "YbNiIn4", "space_group": "Cmcm", "property": "orbital make-up of the electronic states", "method": {"name": "r²SCAN, with Löwdin's projections of the states", "program": "our DFT code", "known_error": "In our tests on 61 crystals, our DFT code and VASP agreed within 0.05 eV on a centre and 1 point on a share nine times in ten, but another choice of orbitals often changes a share by 10 to 60% of itself, and typically moves a centre by 0.1 eV, or by 0.3 for an early metal's d and 0.7 for a metal's p."}, "notes": ["Our DFT code projects the states on free atoms' orbitals, made orthogonal by Löwdin's method, and our own script averages over energy, so counts and shares are approximate.", "A shell's centre is the mean energy of the middle 80% of its filled states, over all its element's atoms, and its marks are the means around their 10% and 90% points. Its count includes its share of the bonds, so a formally empty shell has one too.", "Energies are from the Fermi level, and states are counted down to −12 eV, or −17 for Yb 5d, In 5s and In 5p. A shell may have gaps between its marks, so its centre is a mean and needn't be a level. Weight in a distant band can pull a mark far out, and the centre too.", "Densities of states are of both spins, and are converged to about 5%, except beside narrow peaks and in dips. Those at the Fermi level are averaged over about 0.1 eV, so beside a steep edge they take in its tail.", "The rest of the states lies in shells that aren't named, such as most elements' outer s, or in no orbital, as between the atoms. Most metals' empty p shells aren't projected on, so their neighbours' counts and shares take in part of that weight.", "The d shell of Yb is wide enough to take in part of the neighbours' states, so its weight in the filled states and at the Fermi level can be too high.", "These states are calculated without spin–orbit coupling, which would split In 5p and Yb 4f.", "The remaining notes are on the crystal's structure and ground state.", "r²SCAN binds trivalent Yb too weakly, by about 0.6 eV for each Yb atom beyond its usual error, and divalent YbCl₂ by 0.4, in our tests against measurement. It also puts Yb's filled 4f levels too high, which narrows the gap of a compound of divalent Yb or closes it."], "caution": "The crystal's structure or ground state is in some doubt; see the notes after the results.", "structure": {"cell": {"a": 4.386, "b": 16.55, "c": 7.24}, "sites": [["Yb", "4c", 0, 0.3759, 0.25], ["Ni", "4c", 0, 0.7263, 0.25], ["In", "4a", 0, 0, 0], ["In", "4c", 0, 0.5719, 0.25], ["In", "8f", 0, 0.1873, 0.0471]], "relaxed_in": "r²SCAN", "starting_structure": "a measured one from the Crystallography Open Database"}, "values": {"filled_shells": {"Yb 5d": {"electrons_per_atom": 1.9, "centre_eV": -3.19, "lower_mark_eV": -7.7, "upper_mark_eV": -0.5}, "Yb 4f": {"electrons_per_atom": 13.8, "centre_eV": -0.36, "lower_mark_eV": -0.4, "upper_mark_eV": -0.3}, "Ni 3d": {"electrons_per_atom": 8.9, "centre_eV": -1.8, "lower_mark_eV": -2.8, "upper_mark_eV": -1.0}, "In 5s": {"electrons_per_atom": 1.0, "centre_eV": -5.7, "lower_mark_eV": -9.0, "upper_mark_eV": -2.1}, "In 5p": {"electrons_per_atom": 2.0, "centre_eV": -3.26, "lower_mark_eV": -7.5, "upper_mark_eV": -0.7}}, "states_at_the_fermi_level_per_eV_per_atom": 0.46, "mean_states_per_eV_per_atom_in_ranges_from_the_fermi_level": {"−1.5 to 0 eV": 2.13, "−0.3 to 0 eV": 1.26, "0 to 0.3 eV": 0.36, "0 to 1.5 eV": 0.36}, "shares_at_the_fermi_level_percent": {"In 5p": 33, "Yb 4f": 30, "Ni 3d": 13, "Yb 5d": 12, "In 5s": 8, "the rest": 3}, "states_at_the_fermi_level_per_eV_per_atom_of_its_element": {"Yb 5d": 0.34, "Yb 4f": 0.81, "Ni 3d": 0.36, "In 5s": 0.056, "In 5p": 0.23}}, "ground_state": {"method": "r²SCAN", "program": "our DFT code", "energy_above_hull_meV_per_atom": 4, "magnetic_order": "none"}, "notes_on_the_results": {"notes": ["Within 1.5 eV of the Fermi level the density of states, per eV and atom and averaged over about 0.1 eV, is highest (10.61) at −0.35 eV. It stays above half of that from −0.47 to −0.28 eV. Within 1.5 eV of the Fermi level it is lowest (0.29) at +0.50 eV.", "The remaining notes are on the crystal's structure and ground state.", "Spin–orbit coupling takes the ground state's density of states at the Fermi level from 0.46 to 0.82 per eV per atom. So large a change may come from a sharp peak, and is then unreliable."]}, "run_times": {"this_property": ["Our DFT code, r²SCAN single point with density of states (12 atoms, 405 k-points, 2,304-point k-mesh for the density of states): 76 s on 16 vCPUs (AMD EPYC)."]}}